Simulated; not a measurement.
{"formula": "W2OF8", "space_group": "P1", "property": "Bader charges", "method": {"name": "r²SCAN+U+rVV10 (U = 3 eV on W), with Bader's analysis of the density", "program": "our DFT code", "known_error": "In our tests on over 100 crystals, our DFT code's and VASP's mean charges of an element differed by 0.01 e in the median, and by about 0.3 e at most, in perchlorates, where our DFT code's match a calculation with all the electrons."}, "notes": ["Sites are numbered by element in the order of the structure's list, and are given only where an element's atoms differ by 0.05 e or more.", "A Bader charge is not an oxidation state: in a salt it's usually smaller, and in an alloy it also counts how the atoms share the space.", "Our own script averages the atoms' charges, and gives any maximum of the density on a bond between two like atoms of a non-metal or metalloid to those atoms.", "The values leave out spin–orbit coupling.", "The remaining notes are on the crystal's structure and ground state.", "The magnetic orders were compared without spin–orbit coupling, which is strong on W, and can change which is lowest.", "r²SCAN+U+rVV10 can choose the wrong magnetic order, or give one to a crystal that really has none.", "A U can give moments to a compound with one d electron that really has none, as it does the metal SrVO₃, and VO₂, whose ions really pair.", "With a U, an order of the d orbitals can distort a crystal far more than it really does."], "caution": "The crystal's structure or ground state is in some doubt; see the notes after the results.", "values": {"mean_charges_e": {"W": 3.11, "O": -1.07, "F": -0.64}, "charges_of_unlike_sites_e": {"F1": -0.71, "F2": -0.63, "F3": -0.61, "F4": -0.62, "F5": -0.62, "F6": -0.6, "F7": -0.63, "F8": -0.71}, "mean_basin_volumes_Å3": {"W": 9.7, "O": 13.8, "F": 14.0}}, "structure": {"cell": {"a": 4.843, "b": 4.854, "c": 6.525, "alpha": 85.09, "beta": 75.59, "gamma": 78.18}, "sites": [["W", "1a", 0, 0, 0], ["W", "1a", 0.113, 0.2393, 0.4952], ["O", "1a", 0.0647, 0.1158, 0.246], ["F", "1a", 0.1458, 0.3239, 0.7977], ["F", "1a", 0.2619, 0.5498, 0.3574], ["F", "1a", 0.3735, 0.8125, 0.9046], ["F", "1a", 0.4723, 0.0183, 0.4853], ["F", "1a", 0.6403, 0.2225, 0.0102], ["F", "1a", 0.7435, 0.4374, 0.5867], ["F", "1a", 0.8294, 0.7021, 0.1372], ["F", "1a", 0.9657, 0.9174, 0.6973]], "relaxed_in": "r²SCAN+U+rVV10 (U = 3 eV on W)", "starting_structure": "a calculated one from the Alexandria database"}, "ground_state": {"method": "r²SCAN+U+rVV10", "program": "our DFT code", "energy_above_hull_meV_per_atom": 36, "magnetic_order": "antiferromagnetic"}, "notes_on_the_results": {"notes": ["The remaining notes are on the crystal's structure and ground state.", "The crystal's relaxation began in space group Cm with 11 atoms in the primitive cell, and didn't keep that symmetry.", "The gap in r²SCAN+U+rVV10 may be too narrow, but a U on Mo or W can also open a gap in a crystal that is really a metal.", "A U works against bonds between atoms of Mo or W, and favours moments in their place: in our tests with r²SCAN, it removed the pairs of MoO₂'s measured structure, and took the real La₂Mo₂O₇ from 9 to 67 meV per atom above the hull. Here such atoms have moments and lie near enough to bond, so those moments, the structure and any gap may be false, and the crystal may seem more stable than it is."]}, "run_times": {"this_property": ["Our DFT code, r²SCAN+U+rVV10 single point with Bader charges (22 atoms, 144 k-points, spin-polarised): 2.3 min on 16 vCPUs (AMD EPYC)."]}}